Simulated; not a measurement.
{"formula": "Sr2TiO3F2", "space_group": "P4/nmm", "property": "point defect", "of": {"defect": "Ti vacancy"}, "method": {"name": "r²SCAN supercell at one k-point, searched from several starting structures in PBEsol, corrected for its size, and set against HSE06's band edges", "program": "VASP 6.6.1, with our DFT code for the band edges and the permittivity, and pydefect 0.10.1 for the correction"}, "notes": ["Charges from +2 to −4 were calculated, in a supercell of 128 atoms whose images lie 10.7 Å apart. There, at one mean-value k-point, away from Γ, VASP relaxed 50 defect structures with PBEsol, and then, with r²SCAN, the best at each charge that the defect held. A relaxation stops, often at its first step in the second functional, once it is predicted to gain under 4 meV more in the first or 8 meV in the second, and that gain is counted. One that runs out of steps may have up to 50 meV left. The size correction (after Kumagai and Oba) uses a static permittivity of 10 to 22 by axis.", "The remaining notes are on the crystal's structure and ground state.", "The gap in r²SCAN is typically 20 to 30% too narrow, by our tests."], "caution": "Some of these results are doubtful; see the notes after them.", "values": {"host_band_gap_eV": 3.96, "stable_charges": [2, 1, 0, -1, -2, -3, -4], "transition_levels": [{"charges": "+2/+1", "above_valence_band_eV": 0.48, "below_conduction_band_eV": 3.48}, {"charges": "+1/0", "above_valence_band_eV": 0.66, "below_conduction_band_eV": 3.3}, {"charges": "0/-1", "above_valence_band_eV": 1.32, "below_conduction_band_eV": 2.63}, {"charges": "-1/-2", "above_valence_band_eV": 1.61, "below_conduction_band_eV": 2.35}, {"charges": "-2/-3", "above_valence_band_eV": 2.13, "below_conduction_band_eV": 1.83}, {"charges": "-3/-4", "above_valence_band_eV": 3.0, "below_conduction_band_eV": 0.96}], "formation_energy_with_fermi_level_at_valence_band_top_eV": {"+2": 3.56, "+1": 4.04, "0": 4.7, "-1": 6.03, "-2": 7.64, "-3": 9.77, "-4": 12.77}, "formation_energy_with_fermi_level_in_mid_gap_eV": 3.68, "growth_for_these_energies": {"favours_the_defect": "most", "chemical_potentials_from_elements_at_0_K_eV": {"Ti": -8.85}, "in_equilibrium_with": ["the phases into which the crystal would decompose, in its place", "O₂ gas at 1000 K and 1 bar", "solid SrTiO₃ from the Materials Project", "solid Sr₄Ti₃O₁₀ from the Materials Project"]}, "opposite_growth": {"chemical_potentials_from_elements_at_0_K_eV": {"Ti": -0.28}, "in_equilibrium_with": ["the phases into which the crystal would decompose, in its place", "solid SrTiO₃ from the Materials Project", "solid Sr₄Ti₃O₁₀ from the Materials Project", "solid Ti₂O from the Materials Project"], "adds_to_formation_energy_eV": 8.58}, "unpaired_electrons": {"+2": 0, "+1": 1, "0": 0, "-1": 1, "-2": 0, "-3": 1, "-4": 0}, "capture_of_a_carrier": {"charge_before": -3, "captures": "hole", "zero_phonon_line_eV": 2.13, "relaxation_energy_eV": 2.42, "mean_phonon_energy_meV": null, "huang_rhys_factor": null, "classical_barrier_to_nonradiative_capture_eV": null, "emission_peak_if_radiative_eV": null, "emission_width_at_300_K_eV": null}}, "structure": {"origin_choice": 2, "cell": {"a": 3.778, "c": 15.694}, "sites": [["Sr", "2c", 0.25, 0.25, 0.0967], ["Sr", "2c", 0.25, 0.25, 0.3966], ["Ti", "2c", 0.25, 0.25, 0.7372], ["O", "2c", 0.25, 0.25, 0.8484], ["O", "4f", 0.75, 0.25, 0.2948], ["F", "2a", 0.75, 0.25, 0], ["F", "2c", 0.25, 0.25, 0.5566]], "relaxed_in": "r²SCAN", "starting_structure": "a calculated one from the Materials Cloud three-dimensional crystals database, as copied in the data set Massive Atomic Diversity"}, "ground_state": {"method": "r²SCAN", "program": "our DFT code", "energy_above_hull_meV_per_atom": 75, "magnetic_order": "none"}, "notes_on_the_results": {"notes": ["Aligned by the mean electrostatic potential, HSE06's valence-band top lies 0.73 eV below r²SCAN's, and its conduction-band bottom 0.52 eV above r²SCAN's, whose gap is 2.70 eV with the supercell's settings. Unless it is said below, a deep level stays put while those edges move, so its depth changes by that edge's shift.", "At a charge of −4, its 5 nearest O (at first 1.75 to 1.95 Å away) move by 0.2 to 0.5 Å outwards. At a charge of −3, with one unpaired electron and 92% of the atoms' spin on one O, its 5 nearest O (at first 1.75 to 1.95 Å away) move about 0.2 Å outwards. At a charge of −2, one O atom nearby moves 2.1 Å, and then has 1 O at 1.44 Å. At a charge of −1, with one unpaired electron and 88% of the atoms' spin on two O, one O atom nearby moves 1.2 Å, and then has 1 O at 1.34 Å. At a charge of 0, one O atom nearby moves 1.9 Å, and then has 2 O at 1.45 Å.", "These energies put the crystal 75 meV per atom above its competing phases of other formulas, so it is taken as level with them, which narrows the chemical potentials' range or fixes them.", "At a charge of −3 the defect can capture a hole from the valence-band top, which frees 2.13 eV. The atoms then rearrange, by 11.1 amu^½ Å in mass-weighted distance, and give 2.42 eV to phonons, which is more than that, so it gives off no light. Of that relaxation, 0.35 eV is the correction for the cell's size, mostly for the ions' polarisation beyond it. The motion and its forces are only those within the cell. An atom moves by 1.5 Å or more, so that distance is too long if a like site lies nearer. By the forces that set off that motion, the phonons' mean energy is 16 meV, and so the Huang–Rhys factor is 149. The two states' parabolas cross 0.01 eV up, which is the classical barrier to capture without light. Any error in HSE06's gap passes into these energies. One pair of parabolas doesn't describe so long a move, so the phonons' energy, the Huang–Rhys factor and the barrier can't be trusted. The hole is taken from its band's edge, though by this method it first traps itself in this crystal, by 0.42 eV, which would lower the zero-phonon line by as much. In our tests in GaN, this method's emission peaks were 0.15 to 0.9 eV too low.", "At a charge of +1 and −2 at least one starting structure didn't settle, or rearranged the whole cell, and is left out. At a charge of −2 or above, the vacancy's holes can bond the anions around it in many ways. So further starting structures brought those anions together, or moved one towards the empty site. The most promising new structures, if any, were also relaxed in r²SCAN, and count where it finds them clearly lower. A still lower one isn't ruled out.", "F₂ and O₂ are taken as no richer than at 1000 K and 1 bar, and all else is at 0 K. With the Fermi level less than 0.77 eV below the conduction-band bottom its energy is below zero, so it would form until it had pushed the Fermi level back. No growth is in equilibrium with so unstable a crystal. Its own atoms' chemical potentials are on average 0.07 eV higher than those that are used, and one element's may be many times that, which would shift the formation energies, but not the levels.", "The size correction reaches 1.5 eV, so the energy at a charge of −4 is less sure. The level (+2/+1) lies inside r²SCAN's own valence band, and would leave the gap if it moved with that edge to HSE06's. The level (+1/0) lies inside r²SCAN's own valence band, and would leave the gap if it moved with that edge to HSE06's. By this method, the last hole at a charge of +2 is bound hardly more deeply, if at all, than one that traps itself in the perfect crystal, which gains 0.42 eV with its self-interaction avoided. So it may belong or pass to the host, and that charge may not be stable. The charge +1 is stable by only 0.09 eV, which is within this method's error, so it may not be stable at all. Its structure at a charge of +2 and +1 isn't described here, and may differ by bonds that are broken or made. Only the nearest neighbours are listed, so longer bonds may be left out. In such a compound of Ti, HSE06's gap may be too wide as well as too narrow, and the levels' depths err with it. The edges' error also passes into the formation energies of charged states, and of those with a shallow or localised carrier."], "on_the_method": {"known_error": "This sort of defect wasn't checked systematically, but donors' levels deeper than 0.1 eV were 0.4 eV from measured ones on average, and anion vacancies' 0.6 eV; formation energies were 0.5 eV off for Schottky and Frenkel pairs, nearly all in halides, and a like calculation of neutral oxygen vacancies was 0.8 eV off."}}, "run_times": {"this_property": ["Our DFT code, r²SCAN single point (16 atoms, 36 k-points): 7 s on 4 vCPUs (AMD EPYC).", "Our DFT code, HSE06 single point with band energies (16 atoms, 36 k-points, bands at 2 k-points): 45 s on 16 vCPUs (AMD EPYC).", "Our DFT code, r²SCAN single point with band energies (16 atoms, 98 k-points, bands at 4 k-points): 12 s on 4 vCPUs (AMD EPYC).", "Our DFT code, r²SCAN DFPT Γ-point phonons, permittivity and Born charges with their ground state (16 atoms, 36 k-points, further k-points of its own for the field's response): 26 s on 16 vCPUs (AMD EPYC).", "pydefect, finite-size charge corrections, 45 runs: 2 to 5 s each on 4 vCPUs, summing to 2.3 min.", "Its runs, timed or not, include those on the perfect crystal, and any on an element, but not those behind its hull of competing phases."]}}